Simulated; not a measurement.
{"formula": "Cu2HgSiTeS3", "space_group": "Cm", "property": "point defect", "of": {"defect": "La on Hg's site"}, "method": {"name": "r²SCAN supercell at one k-point, searched from several starting structures in PBEsol, corrected for its size, and set against HSE06's band edges", "program": "VASP 6.6.1, with our DFT code for the band edges and the permittivity, and pydefect 0.10.1 for the correction"}, "notes": ["Charges from +1 to −1 were calculated, in a supercell of 48 atoms whose images lie 10.3 Å apart. There, at one mean-value k-point, away from Γ, VASP relaxed eleven defect structures with PBEsol, and then, with r²SCAN, the best at each charge that the defect held. A relaxation stops, often at its first step in the second functional, once it is predicted to gain under 4 meV more in the first or 8 meV in the second, and that gain is counted. One that runs out of steps may have up to 50 meV left. The size correction (after Kumagai and Oba) uses a static permittivity of 12 to 21 by axis.", "Where La has a partly filled d or f shell, its levels are less sure, since r²SCAN misplaces such a shell.", "The remaining notes are on the crystal's structure and ground state.", "r²SCAN puts Cu's and Ag's filled d levels too high, so such a compound's gap is typically 0.6 to 1.1 eV too narrow, and can close."], "caution": "Some of these results are doubtful; see the notes after them.", "values": {"host_band_gap_eV": 1.21, "stable_charges": [1, -1], "further_charges_may_be_stable": true, "transition_levels": [{"charges": "+1/-1", "above_valence_band_eV": 1.1, "below_conduction_band_eV": 0.11}], "formation_energy_with_fermi_level_at_valence_band_top_eV": {"+1": -0.01, "-1": 2.2}, "formation_energy_with_fermi_level_in_mid_gap_eV": 0.6, "growth_for_these_energies": {"favours_the_defect": "most", "chemical_potentials_from_elements_at_0_K_eV": {"La": -5.17, "Hg": -0.22}, "in_equilibrium_with": ["the phases into which the crystal would decompose, in its place", "solid Cu₄Si from our own calculations", "solid HgTe from the Materials Project", "solid SiS₂ from the Materials Project", "solid Cu₅Si₂S₇ (structure by analogy)", "solid Cu₃SiTe₄ from Alexandria", "solid La₃CuSiS₇ from the Materials Project"]}}, "structure": {"cell": {"a": 8.026, "b": 7.975, "c": 6.559, "beta": 125.86}, "sites": [["Cu", "4b", 0, 0.2242, 0], ["Hg", "2a", 0.4974, 0, 0.4831], ["Si", "2a", 0.9566, 0, 0.454], ["Te", "2a", 0.341, 0, 0.7563], ["S", "2a", 0.8876, 0, 0.7272], ["S", "4b", 0.348, 0.2834, 0.2122]], "relaxed_in": "r²SCAN", "starting_structure": "a calculated one from the Open Quantum Materials Database"}, "ground_state": {"method": "r²SCAN", "program": "our DFT code", "energy_above_hull_meV_per_atom": 91, "magnetic_order": "none"}, "notes_on_the_results": {"notes": ["Aligned by the mean electrostatic potential, HSE06's valence-band top lies 0.58 eV below r²SCAN's, and its conduction-band bottom 0.11 eV above r²SCAN's, whose gap is 0.52 eV with the supercell's settings. These values leave out spin–orbit coupling, which hardly changes the ground state's gap. Unless it is said below, a deep level stays put while those edges move, so its depth changes by that edge's shift.", "The level (+1/−1) takes more than one electron at once, but there the charge 0 lies 0.10 eV higher by a hydrogen-like estimate, so near that a negative U isn't shown.", "At a charge of +1, it has 3 S at 2.77 to 2.80 Å, 2 Te at 3.20 to 3.38 Å and 2 Cu at 3.21 to 3.23 Å, where Hg had 3 S at 2.55 to 2.68 Å and 1 Te at 2.72 Å, and lies 0.9 Å off the site. At a charge of −1, it has 4 S at 2.78 to 3.01 Å, 2 Cu at 3.10 to 3.15 Å and 2 Te at 3.23 to 3.31 Å, where Hg had 3 S at 2.55 to 2.68 Å and 1 Te at 2.72 Å, and lies 1.1 Å off the site, and one S atom has moved 0.9 Å towards the defect's site.", "These energies put the crystal 91 meV per atom above its competing phases of other formulas, so it is taken as level with them, which narrows the chemical potentials' range or fixes them.", "With the Fermi level less than 0.01 eV above the valence-band top its energy is below zero, so it would form until it had pushed the Fermi level back. No growth is in equilibrium with so unstable a crystal. Its own atoms' chemical potentials are on average 0.09 eV higher than those that are used, and one element's may be many times that, which would shift the formation energies, but not the levels.", "The level (+1/−1) lies so near the conduction-band bottom that the charge −1 may not be stable. This La has its usual valence at a charge of +1, so at −1 the last electrons may be trapped on the host's atoms beside it. Only the nearest neighbours are listed, so longer bonds may be left out."], "on_the_method": {"known_error": "Twenty donors' levels were 0.15 eV from measured ones on average, but the seven deeper than 0.1 eV were 0.4 off and the worst 1.4; formation energies were 0.5 eV off for Schottky and Frenkel pairs, nearly all in halides, and a like calculation of neutral oxygen vacancies was 0.8 eV off."}}, "run_times": {"this_property": ["Our DFT code, r²SCAN single point (8 atoms, 60 k-points): 6 s on 4 vCPUs (AMD EPYC 9R45).", "Our DFT code, HSE06 single point with band energies (8 atoms, 80 k-points, bands at 2 k-points): 82 s on 16 vCPUs (Intel Xeon).", "Our DFT code, r²SCAN single point with band energies (8 atoms, 5×5×5 k-mesh, bands at 4 k-points): 12 s on 4 vCPUs (Intel Xeon).", "Our DFT code, r²SCAN DFPT Γ-point phonons, permittivity and Born charges with their ground state (8 atoms, 245 k-points, further k-points of its own for the field's response): 90 s on 16 vCPUs (AMD EPYC).", "pydefect, finite-size charge corrections, 10 runs: 2 to 3 s each on 4 vCPUs, summing to 22 s.", "Its runs, timed or not, include those on the perfect crystal, and any on an element, but not those behind its hull of competing phases."]}}